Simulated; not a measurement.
{"formula": "MgNiGeO4", "space_group": "Imma", "property": "quasiparticle band gap", "method": {"name": "G₀W₀ from r²SCAN, without phonons or spin–orbit coupling, but for the values that name the coupling", "program": "VASP 6.6.1", "known_error": "In our tests on 16 magnetic insulators of 3d metals, G₀W₀ from r²SCAN missed the measured gap, mostly an optical one, by 0.35 eV on average and by 1.1 at worst, and was usually too narrow."}, "notes": ["The d orbitals of Ni are filled as in the ground state, but neither r²SCAN nor G₀W₀ has a U.", "Whether the gap is direct is judged in the zone of the magnetic cell, which is twice as large as the crystal's primitive cell and folds its bands.", "In our tests from r²SCAN on three crystals with straight Ni–O–Ni or Ni–F–Ni links, finding the basis's effect with parallel spins left the gap 0.2 to 0.35 eV too narrow.", "Excitations within a partly filled d shell can absorb light far below this gap.", "VASP gives the quasiparticle levels, in the ground state's magnetic order, and our own scripts extrapolate them in k-points and basis and interpolate them between k-points.", "The remaining notes are on the crystal's structure and ground state.", "r²SCAN+U can choose the wrong magnetic order, or give one to a crystal that really has none."], "caution": "Some of these results are doubtful; see the notes after them.", "structure": {"cell": {"a": 5.808, "b": 5.851, "c": 8.236}, "sites": [["Mg", "4a", 0, 0, 0], ["Ni", "4c", 0.25, 0.25, 0.25], ["Ge", "4e", 0, 0.25, 0.6227], ["O", "8h", 0, 0.0024, 0.749], ["O", "8i", 0.2488, 0.25, 0]], "relaxed_in": "r²SCAN+U (U = 2.4 eV on Ni)", "starting_structure": "a calculated one from the Alexandria database"}, "values": {"band_gap_eV": 4.23, "gap_type": "indirect, but nearly direct", "least_direct_gap_eV": 4.26, "numerical_error_eV": 0.21, "band_gap_with_spin_orbit_eV": 4.23, "band_gap_in_r²SCAN_eV": 2.72, "quasiparticle_weight_at_valence_top": 0.69, "quasiparticle_weight_at_conduction_bottom": 0.82}, "ground_state": {"method": "r²SCAN+U", "program": "our DFT code", "energy_above_hull_meV_per_atom": 0, "band_gap_eV": 3.09, "magnetic_order": "antiferromagnetic"}, "notes_on_the_results": {"notes": ["Other k-points, in another valley or along a flat band, lie so near an edge in energy that whether the gap is direct is too close to tell.", "By their charge within the atoms' spheres, at the nearest k-points that were calculated, the states at the top are 90% Ni d, and those at the bottom 22% O s and 15% Ge s. At the k-points that were calculated, the lowest empty level with 35% or more of its charge in d orbitals lies 0.70 eV above the bottom. It has 66% in them, with most on Ni. In r²SCAN that margin is 0.04 eV. In these runs r²SCAN's own gap is 2.72 eV, and these two states lie 2.83 eV apart in it. The electrons' permittivity ε∞, in the RPA on r²SCAN's orbitals, is 3.8 on the finest mesh. The quasiparticles' weights Z are 0.69 at the top and 0.82 at the bottom.", "Convergence: meshes of 2, 8 and 12 k-points, with the screening and the empty bands cut off at 100 eV, put the two edge states 4.32 eV apart. Extrapolating the mesh changes that by +0.01 eV, and extrapolating the basis by −0.10 eV. These steps are numerical, and only their sum is G₀W₀'s gap. The basis's effect was found on a coarse mesh, in the chemical cell with parallel spins, with cutoffs of up to 390 eV, and carried to these states by a fit on their orbitals. The gap's numerical error is about ±0.21 eV, mostly from the basis.", "With spin–orbit coupling and the spins along c, the gap is 4.23 eV and the lowest empty d level lies 0.70 eV above the bottom. The shifts are those of like states in self-consistent r²SCAN+U, at the edges' k-points and others near them in energy. That run has a U of 4 eV, starts from the collinear filling of the d orbitals, and tries no other."]}, "run_times": {"this_property": ["Our DFT code, r²SCAN+U single point with band energies (28 atoms, 150 k-points, bands at 4 k-points, spin-polarised): 29 s on 16 vCPUs (Intel Xeon)."]}}